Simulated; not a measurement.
{"formula": "K3FeO3", "space_group": "C2/m", "property": "dielectric response", "method": {"name": "r²SCAN+U (U = 2.5 eV on Fe) finite displacements for the vibrations and the Born charges, by forces and Berry phases, and HSE06 perturbation theory for the electronic permittivity, at 0 K, in its magnetic order", "program": "dft", "known_error": "In our tests of this method on magnetic insulators in which HSE06 gave a value, most of them with a U, the electronic permittivity was typically 5% from the measured one (12 crystals, whose mean errors reached 10%), and the static one typically 7% (15, many measured at room temperature, whose mean errors reached 21%)."}, "notes": ["Perturbation theory here doesn't take r²SCAN with spin, so the electronic permittivity is HSE06's, on the same structure.", "The indices and the reflectance, at normal incidence, hold well below the gap and above the vibrations, and the polarisability is by Clausius and Mossotti's relation. A single permittivity is a mean over directions, and the single index and the reflectance follow from the mean electronic permittivity. The principal indices are listed lowest first, and the birefringence is their spread.", "Tensors have x along a and y in the plane of a and b, and a Born tensor is that of the atom at its site's listed position, with a row for each direction of the field. An element's sites are numbered in the structure's order.", "The listed frequencies are harmonic, at Γ and transverse, with each degenerate set given once. Stability away from Γ wasn't calculated.", "The remaining notes are on the crystal's structure and ground state.", "A real form can lie above another if it is made at high pressure or temperature. DFT can also misrank two forms, as r²SCAN puts rutile above anatase, and hcp Co above bcc.", "In our tests on oxides, the gap in r²SCAN with a U missed measured ones by 0.5 eV on average, and was about as often too wide as too narrow.", "r²SCAN+U can choose the wrong magnetic order, or give one to a crystal that really has none."], "structure": {"cell": {"a": 7.137, "b": 11.074, "c": 6.473, "beta": 102.05}, "sites": [["K", "4g", 0, 0.1885, 0], ["K", "4h", 0, 0.2606, 0.5], ["K", "4i", 0.3736, 0, 0.1457], ["Fe", "4i", 0.1702, 0, 0.6436], ["O", "4i", 0.0978, 0, 0.3353], ["O", "8j", 0.2057, 0.3624, 0.2344]], "relaxed_in": "r²SCAN+U (U = 2.5 eV on Fe)", "starting_structure": "a measured one from the Crystallography Open Database"}, "values": {"static_permittivity": 8.39, "electronic_permittivity": 2.86, "ionic_permittivity": 5.53, "refractive_index": 1.69, "principal_refractive_indices": [1.612, 1.698, 1.758], "birefringence": 0.145, "reflectance_below_the_gap": 0.066, "electronic_polarisability_Å3_per_formula_unit": 11.4, "static_permittivity_tensor": [[7.4, 0, 0.7], [0, 9.7, 0], [0.7, 0, 8.06]], "electronic_permittivity_tensor": [[2.86, 0, 0.24], [0, 2.88, 0], [0.24, 0, 2.83]], "born_charges_e": [{"site": "K1", "mean": 1.19, "tensor": [[1.04, 0, 0.02], [0, 1.25, 0], [-0.05, 0, 1.28]]}, {"site": "K2", "mean": 1.1, "tensor": [[1.16, 0, -0.09], [0, 1.2, 0], [-0.01, 0, 0.95]]}, {"site": "K3", "mean": 1.16, "tensor": [[1.33, 0, 0.01], [0, 0.93, 0], [-0.01, 0, 1.21]]}, {"site": "Fe", "mean": 2.11, "tensor": [[2.02, 0, 0.78], [0, 2.24, 0], [0.76, 0, 2.08]]}, {"site": "O1", "mean": -1.77, "tensor": [[-2.1, 0, 0], [0, -1.11, 0], [-0.06, 0, -2.12]]}, {"site": "O2", "mean": -1.89, "tensor": [[-1.73, -0.54, -0.36], [-0.39, -2.26, -0.38], [-0.32, -0.47, -1.7]]}], "infrared_active_frequencies_cm-1": [85, 98, 106, 118, 127, 151, 154, 177, 198, 207, 211, 253, 269, 310, 478, 503, 595, 611], "permittivity_that_each_adds": [0.03, 1.47, 0.32, 0.03, 0.48, 0.08, 0.56, 0.33, 0.45, 0.36, 0.04, 0.24, 0.29, 0.05, 0.24, 0.23, 0.24, 0.07], "other_optical_frequencies_cm-1": [61, 76, 98, 105, 113, 126, 131, 145, 167, 170, 183, 218, 228, 242, 250, 274, 334, 412, 565, 587, 650], "highest_polar_longitudinal_frequency_cm-1": 672}, "ground_state": {"method": "r²SCAN+U", "program": "dft", "energy_above_hull_meV_per_atom": 10, "magnetic_order": "antiferromagnetic"}, "notes_on_the_results": {"notes": ["Of the 5.53 that the ions add to the mean permittivity, 1.47 comes from the vibration at 98 cm⁻¹ (kinetic energy 50% K, 32% O and 18% Fe), 0.56 from that at 154 cm⁻¹ (67% K, 21% Fe and 12% O) and 0.48 from that at 127 cm⁻¹ (74% K and 17% Fe). The polar vibrations' mean frequency, weighted by what each adds and taken over inverse squares, is 140 cm⁻¹.", "The lowest optical vibration's kinetic energy is 96% K, and the highest one's 91% O.", "The structure's symmetry forbids piezoelectricity.", "For comparison, the crystal was relaxed again and calculated wholly in PBEsol, with a U of 3.5 eV on Fe. Its volume there is 1.5% smaller. Its gap on the k-mesh is then 2.17 eV. That gives a mean electronic permittivity of 3.28 and a static one of 9.46, with the lowest vibration at 61 cm⁻¹. That relaxation, and any run in PBEsol with phonons or Berry phases, count in this record's times, but not in its values.", "The remaining notes are on the crystal's structure and ground state.", "The crystal lies 10 meV per atom above another structure of this formula, one built by analogy in space group Cmc2_1."]}, "run_times": {"this_property": ["r²SCAN+U finite-difference Γ-point phonons with their ground state (14 atoms, 64 k-points, spin-polarised): 4.6 min on 16 vCPUs (AMD EPYC).", "r²SCAN+U single point with Berry-phase polarisation, 25 runs (14 atoms, 5×5×5 k-mesh, spin-polarised): 15 to 34 s each on 16 vCPUs (AMD EPYC), summing to 9.3 min.", "HSE06 single point (14 atoms, 16 k-points, spin-polarised): 25 s on 16 vCPUs (AMD EPYC).", "HSE06 DFPT permittivity and Born charges with their ground state (14 atoms, 16 k-points, further k-points of its own for the field's response, spin-polarised): 2.8 min on 32 vCPUs (Intel Xeon).", "PBEsol+U single point (14 atoms, 36 k-points, spin-polarised): 16 s on 4 vCPUs (AMD EPYC).", "PBEsol+U single point (14 atoms, 180 k-points, spin-polarised): 18 s on 16 vCPUs (AMD EPYC).", "PBEsol+U relaxation (14 atoms, 36 k-points, spin-polarised, 5 steps): 11 s on 16 vCPUs (AMD EPYC).", "PBEsol+U single point with band energies, 2 runs (14 atoms, 180 k-points, spin-polarised): 19 s (bands at 5 k-points) and 32 s (bands at 75 k-points) on 16 vCPUs (AMD EPYC).", "PBEsol+U DFPT Γ-point phonons, permittivity and Born charges with their ground state (14 atoms, 64 k-points, further k-points of its own for the field's response, spin-polarised): 77 s on 16 vCPUs (AMD EPYC).", "Together these used 6.0 vCPU-hours."]}}